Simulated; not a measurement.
{"material": "amorphous Ti₀.₇Ta₀.₃O₁.₅₆N₀.₃₉ on GaN", "family": "amorphous insulators on GaN and silicon carbide", "design": {"channel": "GaN", "host": "Ti", "guest": "Ta", "share": 0.3, "nitrogen": 0.2}, "what": "band alignment of amorphous Ti₀.₇Ta₀.₃O₁.₅₆N₀.₃₉ on GaN(0001)", "method": "The line-up is the mean of 9 stacks in r²SCAN, and the insulator's edges are the median of 6 vibrating cells in dielectric-dependent PBE0. All were quenched with the learned potential PET-MAD. The channel's edges are HSE06's, with spin–orbit coupling. The code is our DFT code, but for the channel's lattice and spin–orbit shift and the permittivity, which are VASP's. The interfaces are abrupt, with no interlayer. A stack has a gap if r²SCAN gives it over 0.3 eV at its one k-point. The others are averaged in, and the barriers are unsound if they are the majority. VASP is version 6.6.1, in our patched build r9 for the channel, and our patched build r10 for the permittivity. Stacks and cells of the glass are tested by their structures, with limits of our own, and those that fail are left out of the means. A stack fails if no chain of bonds leads through its insulator, if it holds a molecule of N₂, or if it partly crystallised. A cell of the glass fails for either of the last two reasons, and also counts as partly crystallised if neighbouring cations' bond-order vectors q₆ overlap by over 0.5 on average. One with a bond between two anions is also run in r²SCAN on 2×2×2 k-points, and fails unless it has a gap of at least 0.5 eV there. Any that fail several tests are counted under only one. The method's own check against measurements was made without these tests. In 3 of the 6 cells of the glass that count, the conduction edge passes over a different number of empty levels in the snapshot than at rest, so its shift with the vibrations is partly a change of level. PET-MAD gives forces in two ways, as the gradient of its energy and by a quicker direct prediction, which needn't agree with it. The glass alone was quenched with the gradient. The stacks, and the glasses in the method's own check against measurements, were quenched with the direct forces. On average, the middles of the stacks' films are 85% as dense as the glass. The optical permittivity is from r²SCAN in VASP.", "check_against_measurements": {"summary": "Barriers for holes were compared with 18 photoemission values from three groups, mostly of simple oxides on GaN. A change of insulator within one group's values was 0.63 eV off, against 1.03 eV for predicting no change, but among the metal oxides alone it was hardly better than predicting no change. Barriers for electrons failed the same check (1.6 eV off, no better than no change), and oxynitrides, the interface's own dipole and the other properties are unchecked.", "properties": {"barrier for holes": {"bar": "missed, with an error in a change of 0.63 eV, where 0.5 was allowed and predicting no change gives 1.03", "least_change_taken_as_resolved": "0.65 eV"}}, "failed": {"barrier for electrons": "an error in a change of 1.63 eV, against a bar of 0.50 and 1.60 for predicting no change"}}, "known_limit": "Against 12 measured cases on GaN and SiC, ten of this method's conduction edges were within about 0.8 eV, as often high as low. MgO's was about 3 eV too low, and that of an oxide of Al and Ti 1.5 eV too high. So a change in the barrier for electrons between insulators was no better than predicting none.", "caveats": ["By our own rule, a cell is partly crystallised if its cations' strongest Bragg peak is over half a perfect crystal's. Glassy ones have 0.15 to 0.4 of it, and some lie between.", "The hybrid's gaps of these glasses can miss those of real films by about 2 eV either way. Silica's is 9.9 eV against a measured 8.9 (Afanas'ev and Stesmans, 2000), and MgO's barriers on GaN are 2.3 eV for holes and 0.1 for electrons, against a measured 1.2 and 2.8 (Supardan and colleagues, 2019)."], "against_photoemission": "This very pair wasn't compared. In the check's TiO₂ on GaN, the insulator's conduction edge over the channel's valence edge is 0.53 eV above one group's measured value, and the barrier for holes is 0.34 eV above one group's measured value. Nitrogen moves the valence edge, and this design may miss by another amount.", "percent_of_stacks_with_a_gap": 100.0, "channel_gap_ev": 3.154, "values": {"electron_barrier_ev": 0.532, "hole_barrier_ev": 0.172, "insulator_gap_ev": 3.858, "density_g_cm3": 4.847, "optical_permittivity": 5.199}, "standard_errors_of_sampling": {"electron_barrier_ev": 0.105, "hole_barrier_ev": 0.08, "insulator_gap_ev": 0.084, "density_g_cm3": 0.11, "optical_permittivity": 0.135}, "tests_of_the_structures": {"stacks": {"calculated": 10, "passed": 9, "partly_crystallised": 1}, "cells_of_the_glass": {"calculated": 6, "passed": 6}}, "definitions": "The barrier for holes is the channel's valence edge less the insulator's, and that for electrons is the insulator's conduction edge less the channel's. By our own rule, the glass's valence edge passes over one filled level for every 20 anions, which in oxides usually puts it 0.2 to 0.7 eV under the highest, and with nitrogen can put it further. Its conduction edge passes over up to as many empty levels that are spread over fewer than ten atoms.", "run_times": ["r²SCAN and HSE06 on the channel's crystal in our DFT code (4 atoms): 11 s on 16 vCPUs (Intel Xeon).", "melt and quench of the insulator on the channel with PET-MAD, 10 runs (286 atoms): 1,251 to 1,834 s each on 16 vCPUs (AMD EPYC).", "r²SCAN relaxation of the stack in our DFT code, 10 runs (376 atoms): 429 to 1,121 s each on 16 vCPUs (AMD EPYC).", "melt, quench and vibrations of the glass with PET-MAD, on its energy's gradient, 6 runs (109 atoms): 3,675 to 4,419 s each on 4 vCPUs (AMD EPYC).", "r²SCAN relaxation of the glass in our DFT code, 6 runs (109 atoms): 153 to 516 s each on 16 vCPUs (AMD EPYC, Intel Xeon).", "levels of the glass in our DFT code, once with HSE06 and twice with dielectric-dependent PBE0, 6 runs (109 atoms): 297 to 868 s each on 16 vCPUs (AMD EPYC, Intel Xeon)."]}